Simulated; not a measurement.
{"material": "amorphous Si₅₇Hf₂₉Pb₁₄ oxide", "family": "optical oxide films and glasses", "design": {"base": "Si", "second": "Hf", "second_percent": 29, "third": "Pb", "third_percent": 14, "fourth": null, "fourth_percent": 0}, "nominal_atomic_percent": {"Hf": 10.14, "O": 65.03, "Pb": 4.9, "Si": 19.93}, "method": "One cell of this glass, which learned potentials quenched from the melt and DFT then relaxed. One cell's values scatter about the glass's. Springs kept the hot anions from pairing. So fast a quench leaves more disorder than a real glass has, and the composition may really crystallise or unmix. VASP then calculated the cells in r²SCAN+rVV10 at one k-point, without spin. A cell counts as relaxed if no force is over 0.15 eV/Å. A learned potential proposes how the ions follow a strain or a field, and directions in which it slides are pinned. That can leave one cell's modulus a fifth too high. The moduli are Voigt's averages, an upper bound. Neighbours are counted within 1.32 times the cation's usual distance to its three nearest anions, and their means are over the cations. The mean bond length averages each kind of bond's median. The formation energy is from the elements' crystals and molecules, whose runs had their own cutoff and k-meshes, with no correction. The electrons' responses are plain r²SCAN's. The spectrum is of independent electrons on a finer mesh, with the empty bands raised by HSE06's shift. Tauc's line is fitted where α is 30,000 to 200,000 per cm, and no gap is given where it ends well below the cells' lowest transitions. The index is at 633 nm, from ε∞ in a finite field, with that spectrum's dispersion.", "check_against_measurements": {"summary": "Against measurements on dense films and bulk glasses of oxides and oxynitrides, this method's mean error, and its root-mean-square error in a change, were: density 1% low and 5% (45 cases); Young's modulus 18% low and 21% (29 cases); index 1% high and 3% (34 cases); dielectric constant κ 3% low and 37% (76 cases); Tauc gap 13% low and 23% (31 cases, and 1 with no value). Over amorphous materials of all sorts, they were 1% high and 2% for 50 bond lengths, and 1% high and 13% for 53 coordination numbers. No formation energy or thermal conductivity was compared.", "properties": {"density": {"bar": "met", "least_change_taken_as_resolved": "12%"}, "Young's modulus": {"bar": "missed, with an error in a change of 21% (23% among films), against a bar of 11% and 64% for predicting no change", "least_change_taken_as_resolved": "26%"}, "refractive index": {"bar": "missed, with an error in a change of 4.1% among films, against a bar of 3.5% and 19% for predicting no change", "least_change_taken_as_resolved": "7%"}, "dielectric constant κ": {"bar": "missed, with an error in a change of 37% (45% among films), against a bar of 15% and 90% for predicting no change", "least_change_taken_as_resolved": "57%"}, "Tauc gap": {"bar": "missed, with an error in a change of 23%, against a bar of 9% and 39% for predicting no change", "least_change_taken_as_resolved": "26%"}, "mean bond length": {"bar": "missed, with an error in a change of 2.7% among films, against a bar of 2% and 22% for predicting no change", "least_change_taken_as_resolved": "4%"}, "mean coordination number": {"bar": "missed, with an error in a change of 13% (15% among films), against a bar of 10% and 69% for predicting no change", "least_change_taken_as_resolved": "17%"}}}, "atoms_in_the_cell": {"Hf": 11, "O": 67, "Pb": 5, "Si": 20}, "density_g_per_cm3": 4.828, "youngs_modulus_gpa": 67.279, "mean_coordination": 4.778, "mean_bond_length_angstrom": 1.95, "formation_energy_ev_per_atom": -3.041, "bulk_modulus_gpa": 40.104, "shear_modulus_gpa": 27.564, "failures": [], "structure_from_the_learned_potential": {"cubic_cell_side_angstrom": 11.765, "positions_angstrom": {"Hf": [[2.731, 0.285, 9.414], [4.566, 9.433, 8.471], [0.779, 9.757, 10.94], [2.376, 1.8, 6.491], [1.148, 6.532, 11.198], [6.797, 6.95, 1.655], [11.243, 7.109, 2.02], [3.667, 2.528, 0.805], [8.262, 2.483, 4.162], [4.917, 1.34, 3.807], [1.136, 8.266, 5.066]], "O": [[8.981, 1.025, 5.355], [1.726, 4.508, 4.092], [7.461, 8.522, 0.619], [10.469, 5.65, 3.115], [3.111, 2.628, 2.883], [10.316, 1.081, 0.598], [9.12, 5.146, 10.28], [4.399, 10.056, 6.587], [11.152, 9.921, 9.35], [10.845, 3.623, 0.564], [6.542, 10.825, 11.336], [6.042, 2.12, 9.014], [0.993, 7.354, 3.316], [5.707, 5.551, 2.743], [3.276, 7.826, 8.021], [4.613, 11.298, 9.196], [1.215, 8.006, 9.72], [1.977, 3.984, 6.674], [6.307, 3.276, 4.068], [9.868, 7.527, 9.428], [0.981, 8.222, 0.528], [6.739, 4.209, 10.509], [11.159, 10.432, 0.297], [3.098, 6.469, 11.31], [6.846, 5.693, 5.174], [1.282, 0.856, 8.145], [4.329, 8.789, 10.537], [3.896, 1.735, 10.672], [4.041, 1.956, 5.46], [11.721, 5.608, 9.883], [0.85, 8.707, 7.093], [6.89, 0.634, 4.143], [4.329, 5.065, 4.826], [11.384, 9.606, 4.771], [10.651, 6.774, 0.066], [1.945, 6.447, 5.82], [4.248, 11.295, 4.162], [4.804, 1.137, 1.729], [1.224, 2.052, 4.86], [4.676, 4.154, 0.413], [7.526, 7.498, 3.407], [2.745, 9.241, 4.717], [2.077, 11.269, 11.139], [5.522, 6.379, 10.78], [4.369, 4.153, 9.575], [7.838, 5.489, 0.809], [8.726, 9.742, 10.38], [4.87, 7.698, 1.158], [7.394, 8.164, 6.015], [1.804, 3.086, 0.298], [9.22, 4.011, 4.853], [10.65, 11.251, 2.744], [7.381, 10.818, 6.352], [8.683, 10.833, 1.045], [6.521, 9.202, 8.256], [9.108, 2.449, 2.443], [9.089, 9.41, 7.774], [8.502, 2.972, 11.739], [11.434, 5.163, 5.608], [0.929, 5.375, 1.201], [3.482, 2.025, 8.254], [8.814, 10.315, 4.298], [0.502, 2.946, 2.511], [9.312, 6.627, 5.234], [2.294, 11.523, 6.009], [2.306, 10.076, 8.778], [10.199, 8.64, 2.659]], "Pb": [[3.858, 5.497, 7.024], [6.921, 0.175, 9.228], [3.166, 6.09, 2.852], [11.733, 11.026, 7.085], [4.601, 10.583, 0.64]], "Si": [[7.769, 7.028, 4.927], [0.586, 3.76, 1.11], [1.265, 4.981, 5.605], [7.606, 9.355, 7.072], [3.457, 10.561, 5.38], [5.28, 4.773, 10.794], [4.402, 7.421, 11.38], [9.725, 9.129, 9.265], [10.119, 5.333, 4.658], [1.86, 8.544, 8.336], [8.009, 11.527, 5.024], [10.29, 6.231, 10.321], [9.705, 2.525, 0.943], [5.808, 4.872, 4.203], [1.668, 2.926, 3.616], [4.561, 2.532, 9.333], [7.854, 9.931, 11.746], [10.264, 9.933, 3.632], [10.21, 11.347, 1.183], [8.085, 4.489, 11.328]]}}, "structure_relaxed_by_dft": {"cubic_cell_side_angstrom": 11.68, "positions_angstrom": {"Hf": [[2.725, 0.318, 9.384], [4.553, 9.382, 8.427], [0.851, 9.667, 10.866], [2.33, 1.782, 6.473], [1.152, 6.427, 11.073], [6.724, 6.891, 1.61], [11.184, 7.044, 1.971], [3.63, 2.481, 0.813], [8.207, 2.455, 4.132], [4.874, 1.365, 3.799], [1.136, 8.207, 5.026]], "O": [[8.969, 1.003, 5.304], [1.678, 4.455, 4.063], [7.345, 8.481, 0.581], [10.408, 5.589, 3.075], [3.068, 2.559, 2.881], [10.287, 1.057, 0.554], [9.022, 5.083, 10.161], [4.414, 9.969, 6.53], [11.106, 9.851, 9.298], [10.744, 3.609, 0.526], [6.48, 10.808, 11.245], [5.996, 2.201, 8.823], [0.996, 7.293, 3.279], [5.667, 5.492, 2.698], [3.269, 7.785, 7.949], [4.587, 11.269, 9.068], [1.201, 7.906, 9.633], [1.941, 3.943, 6.646], [6.25, 3.237, 4.038], [9.801, 7.457, 9.313], [1.03, 8.11, 0.523], [6.633, 4.157, 10.49], [11.124, 10.309, 0.306], [3.116, 6.388, 11.177], [6.77, 5.67, 5.137], [1.262, 0.83, 8.109], [4.298, 8.75, 10.477], [3.947, 1.746, 10.602], [4.011, 1.937, 5.468], [11.639, 5.497, 9.76], [0.84, 8.678, 7.031], [6.838, 0.633, 4.136], [4.267, 5.006, 4.776], [11.302, 9.533, 4.737], [10.608, 6.708, 0.008], [1.936, 6.405, 5.784], [4.229, 11.218, 4.105], [4.799, 1.114, 1.717], [1.165, 1.997, 4.843], [4.582, 4.151, 0.49], [7.439, 7.474, 3.352], [2.762, 9.143, 4.664], [2.136, 11.198, 11.135], [5.562, 6.371, 10.874], [4.299, 4.199, 9.549], [7.833, 5.432, 0.824], [8.665, 9.683, 10.283], [4.758, 7.688, 1.229], [7.308, 8.134, 5.965], [1.773, 3.005, 0.257], [9.116, 4.0, 4.827], [10.584, 11.171, 2.727], [7.327, 10.774, 6.348], [8.628, 10.753, 1.03], [6.505, 9.126, 8.253], [9.044, 2.416, 2.409], [9.062, 9.358, 7.689], [8.419, 2.896, 11.617], [11.33, 5.143, 5.595], [0.948, 5.307, 1.182], [3.41, 2.071, 8.229], [8.729, 10.211, 4.269], [0.468, 2.882, 2.475], [9.236, 6.619, 5.172], [2.29, 11.418, 5.978], [2.287, 10.0, 8.793], [10.123, 8.56, 2.615]], "Pb": [[3.846, 5.468, 6.972], [6.886, 0.256, 9.137], [3.145, 6.066, 2.794], [11.585, 10.984, 7.004], [4.595, 10.527, 0.772]], "Si": [[7.688, 7.005, 4.874], [0.57, 3.701, 1.079], [1.243, 4.942, 5.573], [7.557, 9.299, 7.04], [3.457, 10.472, 5.331], [5.201, 4.777, 10.797], [4.364, 7.405, 11.348], [9.679, 9.063, 9.187], [10.032, 5.308, 4.621], [1.847, 8.492, 8.27], [7.959, 11.441, 5.001], [10.213, 6.149, 10.189], [9.632, 2.481, 0.907], [5.753, 4.829, 4.166], [1.615, 2.873, 3.601], [4.533, 2.585, 9.255], [7.774, 9.884, 11.634], [10.181, 9.846, 3.599], [10.163, 11.245, 1.158], [8.019, 4.43, 11.247]]}}, "run_times": ["melt and quench on the learned potential PET-MAD-S 1.6 (with VASP's single points, to correct its pressure), 6 runs (100 to 103 atoms): 6,808 to 7,709 s each on 4 vCPUs (AMD EPYC).", "r²SCAN+rVV10 relaxation in VASP, 6 runs (100 to 103 atoms): 456 to 1,922 s each on 16 vCPUs (AMD EPYC, Intel Xeon).", "r²SCAN response to a field in VASP, 4 runs (100 atoms): 865 to 1,629 s each on 16 vCPUs (AMD EPYC, Intel Xeon).", "r²SCAN+rVV10 force constants in VASP, 4 runs (100 atoms): 416 to 871 s each on 16 vCPUs (AMD EPYC, Intel Xeon).", "r²SCAN+rVV10 elastic constants in VASP, 6 runs (100 to 103 atoms): 743 to 2,117 s each on 16 vCPUs (AMD EPYC, Intel Xeon).", "HSE06 levels in VASP, 4 runs (100 atoms): 237 to 289 s each on 16 vCPUs (AMD EPYC).", "r²SCAN optical spectrum in VASP, 4 runs (100 atoms): 438 to 842 s each on 16 vCPUs (AMD EPYC, Intel Xeon).", "r²SCAN response to a field in VASP (again, by damped steps, as the Born charges had missed their sum rule), 2 runs (100 atoms): 1,387 to 2,604 s each on 16 vCPUs (AMD EPYC, Intel Xeon)."]}